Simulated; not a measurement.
{"formula": "YRh2In", "space_group": "P4/mmm", "property": "relaxed structure and formation energy", "method": {"name": "r²SCAN", "program": "dft", "known_error": "On alloys and other crystals with few anions or none in our tests, it missed measured formation enthalpies by 0.05 eV per atom and volumes by 1.5% on average. Its competing phases and elements may have used any of our builds. Put on one zero, their energies agreed within 0.13 meV per atom in nine of ten, but about one magnetic run in fifty ended in another state."}, "notes": ["A learned potential took the relaxation's first steps, and DFT finished it. No distortion of lower symmetry was looked for, except any that an order of spins or orbitals brings, so the crystal may be unstable against one.", "The hull is built from a list of measured and predicted phases of these elements, in the same method. Most of those were relaxed by a learned potential and then loosely by DFT, which in a few left the potential's cell as it was.", "In our tests the cohesive energies of 22 transition metals missed by 0.4 eV per atom on average, and a compound carries its elements' errors in proportion.", "The states at the Fermi level are averaged over about 0.1 eV.", "The formation energy is relative to hcp Y (ferromagnetic in r²SCAN, unlike the real metal; the moments lower that metal by about 40 meV per Y atom), fcc Rh and tetragonal In."], "values": {"formation_energy_eV_per_atom": -0.816, "energy_above_hull_meV_per_atom": 0, "cohesive_energy_eV_per_atom": 5.17, "band_gap_eV": 0.0, "states_at_fermi_level_per_eV_per_atom": 0.15, "unenhanced_sommerfeld_coefficient_mJ_per_K2_per_mol_of_atoms": 0.35, "density_g_per_cm3": 9.52, "volume_Å3_per_atom": 17.86, "magnetic_order": "none", "dimensions_of_bonding": 3, "is_polar": false, "nearest_neighbours_Å": {"Rh–In": 2.86, "Y–Rh": 2.86}, "neighbours": {"Y": "8 Rh at 2.86 Å, 4 In at 3.18 Å and 2 Y at 3.53 Å", "Rh": "4 Y at 2.86 Å, 4 In at 2.86 Å and 4 Rh at 3.18 Å", "In": "8 Rh at 2.86 Å and 4 Y at 3.18 Å"}, "shortest_distances_of_other_pairs_Å": {"In–In": 3.53}, "lowest_mixture_of_other_formulas": [{"formula": "YRh3In2", "space_group": "P-3m1", "share_of_atoms": 0.5, "formation_energy_eV_per_atom": -0.715, "structure_is_from": "Alexandria"}, {"formula": "Y2Rh3In", "space_group": "P-3m1", "share_of_atoms": 0.5, "formation_energy_eV_per_atom": -0.817, "structure_is_from": "Alexandria"}], "energy_above_that_mixture_meV_per_atom": -50}, "structure": {"cell": {"a": 4.498, "c": 3.531}, "sites": [["Y", "1a", 0, 0, 0], ["Rh", "2e", 0, 0.5, 0.5], ["In", "1c", 0.5, 0.5, 0]], "relaxed_in": "r²SCAN", "before_relaxation": {"source": "a calculated one from the Open Quantum Materials Database", "space_group": "P4/mmm", "cell": {"a": 4.534, "c": 3.566}, "sites": [["Y", "1a", 0, 0, 0], ["Rh", "2e", 0, 0.5, 0.5], ["In", "1c", 0.5, 0.5, 0]]}}, "notes_on_the_results": {"notes": ["Another structure of this formula, one from the Materials Project in space group Fm-3m, lies 6 meV per atom above the crystal.", "No lower state came from starting with parallel spins.", "Its electrons could fill whole bands, but these overlap the next by at least 1.24 eV."]}, "run_times": {"relaxation_and_ground_state": ["The learned potential PET-MAD, first guess at the structure, which DFT may not use (4 atoms): 11 s on 4 vCPUs (Intel Xeon).", "r²SCAN single point, 4 runs (4 atoms): from 6 s (432 k-points, light settings) to 8 s (432 k-points, spin-polarised, light settings) on 4 vCPUs (AMD EPYC), summing to 28 s.", "r²SCAN relaxation (4 atoms, 504 k-points, 4 steps): 11 s on 4 vCPUs (AMD EPYC).", "r²SCAN relaxation (4 atoms, 2,904 k-points, 5 steps): 13 s on 16 vCPUs (AMD EPYC).", "r²SCAN single point with band energies (4 atoms, 576 k-points, bands at 283 k-points): 9 s on 4 vCPUs (AMD EPYC).", "Together these used 7.4 vCPU-minutes."]}}